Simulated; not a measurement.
{"formula": "Ba2Pd6GeSb", "space_group": "C2/m", "property": "Mössbauer parameters", "of": {"nucleus": "121Sb"}, "method": {"name": "r²SCAN", "program": "dft", "known_error": "In our tests its isomer shifts missed 16 measured ones by 0.5 mm/s on average, and its quadrupole couplings missed 83 measured ones of various elements, three of them Sb's, by 10% in the median."}, "notes": ["The parameters are for atoms at rest. Velocities are for the γ ray of 37.13 keV. The coupling is eQVzz, for the ground level's tabulated quadrupole moment Q of −543 mb (Stone, IAEA, INDC(NDS)-0833, 2021).", "The isomer shift is against InSb, from the density at the nucleus by a straight line that is fitted to the measured shifts of 16 sites. In our tests that line put InSb itself at +0.47 mm/s, and not at zero. How well it ranks similar crystals hasn't been tested.", "Spin–orbit coupling is left out, which can move the gradients at and beside Sb. In our tests it moved some heavy elements' by next to nothing, and Bi's in Bi₂Se₃ by over half."], "values": {"sites": {"Sb": {"isomer_shift_mm_per_s": 2.31, "quadrupole_coupling_mm_per_s": -3.63, "Vzz_1e21_V_per_m2": 8.29, "asymmetry": 0.56, "Vzz_axis": "at 70° to its shortest bond (to Pd)"}}}, "structure": {"cell": {"a": 12.301, "b": 5.793, "c": 8.359, "beta": 129.49}, "sites": [["Ba", "4i", 0.2534, 0, 0.7076], ["Pd", "4i", 0.2458, 0, 0.1239], ["Pd", "8j", 0.0315, 0.2438, 0.7888], ["Ge", "2a", 0, 0, 0], ["Sb", "2d", 0, 0.5, 0.5]], "relaxed_in": "r²SCAN", "starting_structure": "a calculated one from the Alexandria database"}, "ground_state": {"method": "r²SCAN", "program": "dft", "energy_above_hull_meV_per_atom": 33, "magnetic_order": "none"}, "notes_on_the_results": {"notes": ["By Löwdin's projections, Sb's valence shell holds 1.47 s and 3.64 p electrons, of which the p orbital along the axis of Vzz holds 1.19 electrons, and the two across it 1.22 each on average. These counts move charge from anions to cations, so they compare only between sites with like neighbours, and to about 0.03 electron. In our tests an imbalance of under 0.2 electron followed the gradient poorly. In a few test crystals an s electron was worth about −19 mm/s of shift, and a p electron +1."]}, "run_times": {"this_property": ["r²SCAN single point with electric field gradients, 2 runs (10 atoms): 26 s (864 k-points) and 37 s (1,764 k-points) on 16 vCPUs (AMD EPYC).", "r²SCAN single point (10 atoms, 384 k-points): 19 s on 16 vCPUs (AMD EPYC).", "Together these used 22 vCPU-minutes."]}}